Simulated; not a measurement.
{"series": "Crystals of Bi with 3 ligands bound by 1 Br", "what_changes": "the ligands, or the crystal's form", "about": "These values are gathered from the members' own records, and the series may have further members that aren't given here. A pair of members is compared in the methods that have both. The methods disagree on it if two put it in opposite orders, each by more than any stated margin, and it's otherwise too close to tell if one is within that margin. Signs are counted likewise. A percentage is null where the mean size is within the margin. Agreement between methods doesn't show that they're right.", "quantities": [{"quantity": "the static energy of sublimation, in kJ/mol", "methods_and_checks": ["Plane-wave PAW DFT in VASP 6.6.1, at 520 eV, without spin–orbit coupling. rev-vdW-DF2 relaxed the crystal, with its cell and in its starting symmetry unless a mode at Γ proved clearly unstable, and the free molecule. r²SCAN-D4, r²SCAN+rVV10 and, in all but the dearest crystals, PBE0-D4 are single points on those structures. The compound is taken to stay this crystal and to evaporate whole: melting, other crystal forms, the loss of a ligand and decomposition weren't calculated, so a value doesn't show that it can be sublimed. In a check against measurements, rev-vdW-DF2 met our marks for enthalpies and temperatures, but missed our mark for changes between like compounds. They're mostly halides, carbonyls, cyclopentadienyls and β-diketonates, with no amide or alkoxide. Some vibrations, single points and gases' shapes were redone after its first scores. On 69 measured crystals the enthalpy's mean error was 13% in rev-vdW-DF2, 13% in r²SCAN-D4, 19% in r²SCAN+rVV10 and 11% in PBE0-D4, with biases of +8%, +3%, +17% and +3%. Part of that is the measurements', as two of one compound differ by 13% on average, in the 39 that have several. In rev-vdW-DF2 the change between 92 like pairs was off by 14 kJ/mol (81% of its mean size), with the right sign in 40 of the 53 changes of 10 kJ/mol or more. On 29, the kelvins at which a measured pressure is reached were off by 8%, 12%, 8% and 12%, in that order of methods, and the pressures by a mean 1.0, 1.6, 1.0 and 1.7 powers of ten. For the 16 metal-organics, hypothetical packings included, log10 of the calculated pressure over the measured one averaged +1.2, +1.9, +0.1 and +2.4, and 9 M(acac)3's entropies of sublimation were 12 to 20% too high, which r²SCAN+rVV10's high enthalpies offset. Hypothetical packings were off by 24% in 25 enthalpies and 15% in 6 temperatures, in rev-vdW-DF2. The worst temperature, ZrBr4's, was off by -44%."], "members": [{"member": "BiBr3 in C2/m, COD 8103606", "note": "Its crystal is joined without end, and has no separate molecules. The series' name and static energies go by its monomer. A second DFT program, our DFT code, repeated 44 early crystals' static energies on the same structures. It differed by a mean 1.5% in r²SCAN+rVV10, but was always lower in rev-vdW-DF2: by 4 to 7% for compounds with carbon, and by up to 18% for halides.", "rev-vdW-DF2": 137.3, "r²SCAN-D4": 125.9, "r²SCAN+rVV10": 136.1, "PBE0-D4": 141.0}, {"member": "BiBr3 in P2_1/c, COD 8103605", "note": "In the relaxed crystal Bi–Br is over 4% from the measured length, so the spin, the functional or the measured structure may be wrong. In the gas Bi–Br is over 6% from the crystal's length, so the molecule's own bonding changes as it leaves. A second DFT program, our DFT code, repeated 44 early crystals' static energies on the same structures. It differed by a mean 1.5% in r²SCAN+rVV10, but was always lower in rev-vdW-DF2: by 4 to 7% for compounds with carbon, and by up to 18% for halides.", "rev-vdW-DF2": 130.5, "r²SCAN-D4": 115.3, "r²SCAN+rVV10": 129.3, "PBE0-D4": 135.4}], "agreement": {"margin": 2.0, "all methods": {"on_each_member's_sign": {"agree": 2, "disagree": 0}, "on_each_pair's_order": {"agree": 1, "disagree": 0}}, "r²SCAN-D4 against rev-vdW-DF2": {"on_each_member's_sign": {"agree": 2, "disagree": 0}, "on_each_pair's_order": {"agree": 1, "disagree": 0}, "mean_difference": -13.3, "mean_absolute_difference_as_percent_of_the_mean_size": 9.9, "mean_absolute_difference_in_changes_between_members_as_percent_of_their_mean_size": 55.9}, "r²SCAN+rVV10 against rev-vdW-DF2": {"on_each_member's_sign": {"agree": 2, "disagree": 0}, "on_each_pair's_order": {"agree": 1, "disagree": 0}, "mean_difference": -1.2, "mean_absolute_difference_as_percent_of_the_mean_size": 0.9, "mean_absolute_difference_in_changes_between_members_as_percent_of_their_mean_size": 0.0}, "PBE0-D4 against rev-vdW-DF2": {"on_each_member's_sign": {"agree": 2, "disagree": 0}, "on_each_pair's_order": {"agree": 1, "disagree": 0}, "mean_difference": 4.3, "mean_absolute_difference_as_percent_of_the_mean_size": 3.2, "mean_absolute_difference_in_changes_between_members_as_percent_of_their_mean_size": 17.6}}}, {"quantity": "the temperature at which the crystal's vapour pressure is 133 Pa, in K", "methods_and_checks": ["Plane-wave PAW DFT in VASP 6.6.1, at 520 eV, without spin–orbit coupling. rev-vdW-DF2 relaxed the crystal, with its cell and in its starting symmetry unless a mode at Γ proved clearly unstable, and the free molecule. r²SCAN-D4, r²SCAN+rVV10 and, in all but the dearest crystals, PBE0-D4 are single points on those structures. The compound is taken to stay this crystal and to evaporate whole: melting, other crystal forms, the loss of a ligand and decomposition weren't calculated, so a value doesn't show that it can be sublimed. Every method shares rev-vdW-DF2's harmonic vibrations. The crystal has no thermal expansion or disorder, which overstates the entropy of sublimation and the pressure. The gas is ideal, with one conformer and any mirror image. Above its melting point the real pressure is the liquid's, which is lower. In a check against measurements, rev-vdW-DF2 met our marks for enthalpies and temperatures, but missed our mark for changes between like compounds. They're mostly halides, carbonyls, cyclopentadienyls and β-diketonates, with no amide or alkoxide. Some vibrations, single points and gases' shapes were redone after its first scores. On 69 measured crystals the enthalpy's mean error was 13% in rev-vdW-DF2, 13% in r²SCAN-D4, 19% in r²SCAN+rVV10 and 11% in PBE0-D4, with biases of +8%, +3%, +17% and +3%. Part of that is the measurements', as two of one compound differ by 13% on average, in the 39 that have several. In rev-vdW-DF2 the change between 92 like pairs was off by 14 kJ/mol (81% of its mean size), with the right sign in 40 of the 53 changes of 10 kJ/mol or more. On 29, the kelvins at which a measured pressure is reached were off by 8%, 12%, 8% and 12%, in that order of methods, and the pressures by a mean 1.0, 1.6, 1.0 and 1.7 powers of ten. For the 16 metal-organics, hypothetical packings included, log10 of the calculated pressure over the measured one averaged +1.2, +1.9, +0.1 and +2.4, and 9 M(acac)3's entropies of sublimation were 12 to 20% too high, which r²SCAN+rVV10's high enthalpies offset. Hypothetical packings were off by 24% in 25 enthalpies and 15% in 6 temperatures, in rev-vdW-DF2. The worst temperature, ZrBr4's, was off by -44%."], "members": [{"member": "BiBr3 in C2/m, COD 8103606", "note": "Its crystal is joined without end, and has no separate molecules. The series' name and static energies go by its monomer. A second DFT program, our DFT code, repeated 44 early crystals' static energies on the same structures. It differed by a mean 1.5% in r²SCAN+rVV10, but was always lower in rev-vdW-DF2: by 4 to 7% for compounds with carbon, and by up to 18% for halides.", "rev-vdW-DF2": 567.0, "r²SCAN-D4": 516.0, "r²SCAN+rVV10": 561.0, "PBE0-D4": 583.0}, {"member": "BiBr3 in P2_1/c, COD 8103605", "note": "In the relaxed crystal Bi–Br is over 4% from the measured length, so the spin, the functional or the measured structure may be wrong. In the gas Bi–Br is over 6% from the crystal's length, so the molecule's own bonding changes as it leaves. A second DFT program, our DFT code, repeated 44 early crystals' static energies on the same structures. It differed by a mean 1.5% in r²SCAN+rVV10, but was always lower in rev-vdW-DF2: by 4 to 7% for compounds with carbon, and by up to 18% for halides.", "rev-vdW-DF2": 513.0, "r²SCAN-D4": 449.0, "r²SCAN+rVV10": 508.0, "PBE0-D4": 534.0}], "agreement": {"margin": 5.0, "all methods": {"on_each_member's_sign": {"agree": 2, "disagree": 0}, "on_each_pair's_order": {"agree": 1, "disagree": 0}}, "r²SCAN-D4 against rev-vdW-DF2": {"on_each_member's_sign": {"agree": 2, "disagree": 0}, "on_each_pair's_order": {"agree": 1, "disagree": 0}, "mean_difference": -57.5, "mean_absolute_difference_as_percent_of_the_mean_size": 10.6, "mean_absolute_difference_in_changes_between_members_as_percent_of_their_mean_size": 24.1}, "r²SCAN+rVV10 against rev-vdW-DF2": {"on_each_member's_sign": {"agree": 2, "disagree": 0}, "on_each_pair's_order": {"agree": 1, "disagree": 0}, "mean_difference": -5.5, "mean_absolute_difference_as_percent_of_the_mean_size": 1.0, "mean_absolute_difference_in_changes_between_members_as_percent_of_their_mean_size": 1.9}, "PBE0-D4 against rev-vdW-DF2": {"on_each_member's_sign": {"agree": 2, "disagree": 0}, "on_each_pair's_order": {"agree": 1, "disagree": 0}, "mean_difference": 18.5, "mean_absolute_difference_as_percent_of_the_mean_size": 3.4, "mean_absolute_difference_in_changes_between_members_as_percent_of_their_mean_size": 9.3}}}]}